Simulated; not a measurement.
{"formula": "Na3MnSn3Se8", "space_group": "R-3m", "property": "relaxed structure and formation energy", "method": {"name": "r²SCAN+rVV10", "program": "dft"}, "notes": ["A learned potential took the relaxation's first steps, and DFT finished it. No distortion of lower symmetry was looked for, except any that an order of spins or orbitals brings, so the crystal may be unstable against one.", "The values with spin–orbit coupling rest on a further run, with no atom moved and the spins started along c. All the others leave it out.", "The hull is built from a list of measured and predicted phases of these elements, in the same method. Most of those were relaxed by a learned potential and then loosely by DFT, which in a few left the potential's cell as it was.", "In our tests the cohesive energies of 22 transition metals missed by 0.4 eV per atom on average, and a compound carries its elements' errors in proportion.", "The states at the Fermi level are averaged over about 0.1 eV.", "A label such as Se1 counts that element's sites, in the structure's order.", "Our list of phases has no other structure of this formula, so none was compared.", "Without a U, r²SCAN+rVV10 can turn an insulating sulfide or selenide with moments into a metal, as r²SCAN did GaV₄S₈ in our tests, though most such metals had no gap in HSE06 either.", "r²SCAN+rVV10 can give a metal moments that are too large, or that the real one lacks, and can choose the wrong order."], "caution": "Some of these results are doubtful; see the notes after them.", "structure": {"cell": {"a": 7.809, "c": 21.134}, "sites": [["Na", "9d", 0.5, 0, 0.5], ["Mn", "3a", 0, 0, 0], ["Sn", "9e", 0.5, 0, 0], ["Se", "6c", 0, 0, 0.2564], ["Se", "18h", 0.1632, 0.8368, 0.0719]], "relaxed_in": "r²SCAN+rVV10", "before_relaxation": {"source": "a calculated one from the Alexandria database", "space_group": "R-3m", "cell": {"a": 7.903, "c": 21.613}, "sites": [["Na", "9d", 0.5, 0, 0.5], ["Mn", "3a", 0, 0, 0], ["Sn", "9e", 0.5, 0, 0], ["Se", "6c", 0, 0, 0.2533], ["Se", "18h", 0.1475, 0.8525, 0.0645]]}}, "values": {"formation_energy_eV_per_atom": -0.776, "energy_above_hull_meV_per_atom": 38, "cohesive_energy_eV_per_atom": 3.37, "band_gap_eV": 0.0, "states_at_fermi_level_per_eV_per_atom": 0.27, "unenhanced_sommerfeld_coefficient_mJ_per_K2_per_mol_of_atoms": 0.64, "density_g_per_cm3": 4.96, "volume_Å3_per_atom": 24.8, "magnetic_order": "antiferromagnetic", "kind_of_order_is_decided_in_this_method": false, "net_moment_μB_per_formula_unit": 0.0, "formation_energy_with_spin_orbit_eV_per_atom": -0.773, "band_gap_with_spin_orbit_eV": 0.0, "states_at_fermi_level_with_spin_orbit_per_eV_per_atom": 0.27, "dimensions_of_bonding": 3, "is_polar": false, "nearest_neighbours_Å": {"Mn–Se": 2.68, "Sn–Se": 2.74, "Na–Se": 2.95}, "neighbours": {"Na": "6 Se (2 at 2.95 and 4 at 3.00 Å) [NaSe₆ octahedron, angles 79 to 101°]", "Mn": "6 Se at 2.68 Å [MnSe₆ octahedron]", "Sn": "6 Se (4 at 2.74 and 2 at 2.78 Å) [SnSe₆ octahedron, angles 87 to 93°]", "Se1": "3 Sn at 2.78 Å and 3 Na at 2.95 Å", "Se2": "1 Mn at 2.68 Å, 2 Sn at 2.74 Å and 2 Na at 3.00 Å"}, "shortest_distances_of_other_pairs_Å": {"Na–Na": 3.9, "Mn–Sn": 3.9, "Sn–Sn": 3.9}, "lowest_mixture_of_other_formulas": [{"formula": "Na2SnSe3", "space_group": "C2/c", "share_of_atoms": 0.6, "formation_energy_eV_per_atom": -0.949, "structure_is_by_analogy": true}, {"formula": "SnSe2", "space_group": "P-3m1", "share_of_atoms": 0.2, "formation_energy_eV_per_atom": -0.443, "structure_is_from": "the Materials Project"}, {"formula": "MnSe", "space_group": "P6_3/mmc", "share_of_atoms": 0.133, "formation_energy_eV_per_atom": -0.93, "structure_is_from": "the Materials Project"}, {"formula": "SnSe", "space_group": "Pnma", "share_of_atoms": 0.067, "formation_energy_eV_per_atom": -0.478, "structure_is_from": "the Materials Project"}], "energy_above_that_mixture_meV_per_atom": 38}, "notes_on_the_results": {"notes": ["Through its 6 Se, Na shares edges with 4 Na, 2 Mn and 4 Sn, and corners with 6 Sn. Through its 6 Se, Mn shares edges with 6 Na and 6 Sn. Through its 6 Se, Sn shares edges with 4 Na, 2 Mn and 4 Sn, and corners with 6 Na.", "The formation energy is relative to bcc Na, antiferromagnetic δ-Mn (lower in r²SCAN+rVV10 than its usual form), grey Sn and trigonal Se.", "The magnetic order is undecided, since the lowest states are too close to rank with confidence.", "In its magnetic order, a distortion strains the crystal by up to 0.4% and shifts atoms by up to 0.04 Å, which is averaged out in the structure that is given. Before that averaging, Mn has 6 Se (4 at 2.66 and 2 at 2.73 Å)."], "on_the_method": {"known_error": "On compounds with a large volume per atom in our tests, it missed measured formation enthalpies by 0.06 eV per atom and volumes by 1.7% on average. Its competing phases and elements may have used any of our builds. Put on one zero, their energies agreed within 0.13 meV per atom in nine of ten, but about one magnetic run in fifty ended in another state."}}, "run_times": {"relaxation_and_ground_state": ["The learned potential PET-OMat, first guess at the structure, which DFT may not use (15 atoms): 13 s on 4 vCPUs (AMD EPYC).", "r²SCAN+rVV10 single point, 2 runs (15 atoms, spin-polarised): 20 s (3×3×3 k-mesh) and 22 s (50 k-points, light settings) on 4 vCPUs (Intel Xeon).", "r²SCAN+rVV10 single point, 15 runs (spin-polarised): from 9 s (15 atoms, 98 k-points, light settings) to 7.7 min (60 atoms, 128 k-points) on 16 vCPUs (Intel Xeon), summing to 18 min.", "r²SCAN+rVV10 relaxation, 3 runs (spin-polarised): from 31 s (15 atoms, 100 k-points, 9 steps) to 11 min (60 atoms, 32 k-points, 6 steps) on 16 vCPUs (Intel Xeon), summing to 13 min.", "r²SCAN+rVV10 single point with band energies (30 atoms, 256 k-points, bands at 124 k-points, spin-polarised): 6.8 min on 16 vCPUs (Intel Xeon).", "r²SCAN+rVV10 single point with density of states (30 atoms, 24 k-points, 192-point k-mesh for the density of states, spin-polarised): 74 s on 16 vCPUs (Intel Xeon).", "r²SCAN+rVV10+SOC single point with density of states (30 atoms, 24 k-points, 192-point k-mesh for the density of states): 5.6 min on 16 vCPUs (Intel Xeon).", "Together these used 12 vCPU-hours."]}}